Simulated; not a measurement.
{"material": "amorphous Ti₃₈Ba₃₁Nb₃₁ oxide", "nominal_atomic_percent": {"Ba": 10.9, "Nb": 10.9, "O": 64.85, "Ti": 13.36}, "how_its_cells_were_made": "The learned potential PET-MAD-S 1.6 cooled 6 melts of about 100 atoms (starting temperature 3700 to 4400 K) at 81 to 96 K/ps, with its pressure corrected to DFT's, to 45% of their starting temperature, and then to 300 K in a few ps. VASP, in r²SCAN+rVV10 without spin, then relaxed each glass's atoms and volume at 0 K. Springs kept the hot anions from pairing. So fast a quench leaves more disorder than a real glass has, and the composition may really crystallise or unmix.", "cell": "Number 3 of 6. One cell's values scatter about the glass's.", "atoms_in_the_cell": {"Ba": 11, "Nb": 10, "O": 64, "Ti": 14}, "structure": {"method": "A learned potential's quench, last relaxed in r²SCAN+rVV10 by our DFT code.", "cubic_cell_side_angstrom": 11.285, "positions_angstrom": {"Ba": [[0.7, 10.39, 0.75], [11.22, 2.67, 2.12], [8.5, 5.55, 7.85], [7.79, 5.55, 0.74], [10.97, 2.32, 6.77], [1.02, 6.96, 5.5], [3.51, 10.63, 7.15], [4.67, 10.79, 0.46], [6.35, 1.62, 8.5], [3.77, 3.59, 1.38], [8.02, 9.85, 6.59]], "Nb": [[7.68, 2.11, 1.39], [10.41, 7.74, 10.06], [5.15, 4.66, 9.35], [8.33, 10.79, 10.66], [2.57, 7.41, 9.11], [5.62, 0.89, 4.16], [7.84, 3.63, 4.55], [9.03, 10.84, 2.9], [0.38, 10.65, 5.07], [2.16, 1.43, 9.78]], "O": [[1.22, 9.42, 6.73], [3.81, 0.76, 9.2], [8.89, 1.04, 9.55], [9.41, 0.68, 1.31], [3.79, 10.74, 4.59], [3.94, 8.29, 10.27], [0.88, 9.17, 4.24], [6.19, 0.34, 5.8], [5.63, 10.17, 3.03], [0.2, 6.16, 10.23], [8.39, 2.78, 6.07], [2.41, 6.96, 0.57], [4.51, 3.16, 10.17], [4.17, 4.18, 7.65], [10.26, 8.36, 8.12], [0.18, 1.87, 10.7], [2.01, 2.75, 3.86], [6.43, 3.37, 1.52], [1.83, 4.2, 6.23], [6.05, 7.75, 3.78], [3.62, 7.93, 7.68], [4.16, 1.24, 2.79], [4.82, 6.08, 5.77], [3.97, 4.53, 3.9], [10.04, 3.56, 8.75], [3.21, 5.62, 9.55], [5.34, 5.67, 11.06], [10.21, 9.49, 2.49], [3.95, 1.88, 5.37], [4.19, 6.47, 2.18], [6.87, 4.01, 9.1], [8.79, 6.97, 10.07], [1.77, 3.04, 8.77], [6.74, 5.35, 3.8], [7.36, 7.35, 6.13], [7.96, 9.65, 3.9], [1.15, 0.06, 8.89], [10.86, 7.99, 0.62], [2.96, 9.27, 1.83], [1.18, 0.26, 3.19], [1.62, 0.63, 5.68], [7.12, 10.25, 9.44], [5.81, 8.18, 1.0], [10.26, 5.79, 1.74], [8.76, 5.25, 5.19], [5.33, 9.05, 6.05], [9.85, 7.39, 4.38], [0.91, 7.01, 2.71], [8.81, 3.05, 3.09], [7.28, 0.86, 2.93], [9.93, 9.85, 10.26], [1.32, 4.43, 1.02], [8.24, 7.42, 2.49], [2.53, 1.14, 0.28], [10.05, 0.32, 4.31], [7.82, 9.94, 1.14], [6.93, 1.01, 0.05], [8.96, 3.18, 0.34], [6.17, 2.72, 4.35], [5.92, 6.44, 8.36], [1.16, 8.67, 9.49], [3.44, 7.74, 4.2], [1.52, 6.26, 7.88], [10.46, 10.86, 6.79]], "Ti": [[8.02, 6.83, 4.49], [2.42, 4.58, 8.02], [2.66, 0.93, 3.93], [5.4, 7.29, 6.9], [5.0, 6.08, 3.91], [2.61, 7.68, 2.43], [6.9, 8.82, 2.37], [4.69, 9.13, 4.34], [4.45, 7.14, 0.34], [9.9, 2.5, 10.13], [0.7, 6.03, 0.78], [0.14, 9.84, 8.06], [10.23, 7.49, 2.53], [3.14, 3.47, 5.1]]}}, "density": {"method": "The volume that VASP's r²SCAN+rVV10 gave after the learned potential's quench.", "known_error": "It was 4% from the measured density (root mean square) in 45 oxide glasses and dense films.", "g_per_cm3": 4.78}, "thermal_conductivity": {"method": "Calculated by the harmonic theory of Allen and Feldman, in r²SCAN+rVV10 without spin, by our plane-wave PAW DFT code. That relaxed the cell's atoms again at its volume, to 0.003 eV/Å, and found its force constants by perturbation theory, at 500 eV and Γ. They were interpolated to 4×4×4 wavevectors, with the long-ranged forces of the Born charges. A mode's diffusivity sums its couplings to the others by the heat flux, and we gave that sum's delta function a Gaussian's standard deviation of 1 meV, which is four spacings of the lower half of the modes. The modes have Bose–Einstein statistics, and the structure is frozen at every temperature. Anharmonicity, the long free paths of sound waves, any electrons' heat and a film's interfaces are left out.", "known_error": "It usually reads low, and it failed its check on films. For about 55 bulk oxide glasses at room temperature, it gave a median 0.8 of the measured value, and 0.65 to 1.1 for eight in ten. About a quarter of those were measured as diffusivities, which we multiplied by our own heat capacities. For 19 oxide and nitride films the median was 0.8 too, but that range was 0.5 to 1.6, and it predicted the changes between one laboratory's films no better than assuming none. In–Zn and In–Ga–Zn oxides read 0.45 to 0.75, and no oxide of Hf or Zr could be checked. Other temperatures are nearly unchecked, and the cold values can be much lower still, as Si₃N₄'s was at 100 K.", "at_300_k_w_per_m_k": 0.64, "along_x_y_and_z_at_300_k_w_per_m_k": [0.638, 0.657, 0.624], "by_temperature_w_per_m_k": {"100 K": 0.335, "150 K": 0.45, "200 K": 0.534, "250 K": 0.595, "300 K": 0.64, "400 K": 0.697, "500 K": 0.73, "600 K": 0.749}}, "dielectric_response": {"method": "Perturbation theory in r²SCAN+rVV10 by our DFT code, on a shifted 2×2×2 mesh, with the ions' part from the harmonic modes at Γ. One soft mode can dominate that part in a cell.", "known_error": "These weren't themselves checked against measurements. In 356 oxide cells both constants were a median 2% above those of a method in VASP, whose static constant erred by about 25% against measured oxides. That one was 1.6 to 1.8 times too high for five of nine films with much La or Zr, and only 0.4 to 0.6 of the four highest measured constants, those of Nb₂O₅, SrTa₂O₆, LaLuO₃ and a bismuth borate.", "electronic_dielectric_constant": 4.26, "static_dielectric_constant": 22.4, "mean_born_charges_e": {"Ba": 2.91, "Nb": 5.46, "O": -2.38, "Ti": 4.67}}, "run_times": ["r²SCAN+rVV10 relaxation, perturbation theory with a field and Allen–Feldman sums in our DFT code (99 atoms): 594 s on 16 vCPUs (AMD EPYC)."]}